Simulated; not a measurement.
{"formula": "K3Ta2AsS11", "space_group": "Cc", "property": "surface energy and band edges", "of": {"face": "(0 0 1)", "terminations": ["3 S, with S at 0.38 Å beneath it as cut", "K, with S at 0.19 Å beneath it as cut"]}, "method": {"name": "r²SCAN on a slab", "program": "dft"}, "notes": ["The cut breaks 13.1 K–S (3.24 to 3.94 Å), 1.1 As–S (2.28 Å) and 1.1 Ta–S (2.48 Å) bonds per nm², besides 1.1 K–S (4.04 Å) contacts, for the two new faces together.", "The slab's two sides differ, so its energy and stress are their means, and any pair of numbers is in the order of the terminations.", "The slab is bare and stoichiometric. A learned potential (PET-OMat) chose its cut.", "The values leave out spin–orbit coupling.", "The remaining notes are on the crystal's structure and ground state.", "The gap in r²SCAN is typically 20 to 30% too narrow, by our tests."], "caution": "Some of these results are doubtful; see the notes after them.", "values": {"mean_surface_energy_J_per_m2": null, "ionisation_energy_eV": null, "electron_affinity_eV": null}, "structure": {"cell": {"a": 14.444, "b": 12.679, "c": 9.607, "beta": 99.81}, "sites": [["K", "4a", 0, 0.0661, 0], ["K", "4a", 0.1236, 0.413, 0.7592], ["K", "4a", 0.2455, 0.0709, 0.6598], ["Ta", "4a", 0.1998, 0.23, 0.2801], ["Ta", "4a", 0.3892, 0.2914, 0.098], ["As", "4a", 0.4626, 0.1496, 0.8344], ["S", "4a", 0.0368, 0.1667, 0.6865], ["S", "4a", 0.0974, 0.3024, 0.0721], ["S", "4a", 0.1176, 0.3488, 0.4263], ["S", "4a", 0.1327, 0.0803, 0.3324], ["S", "4a", 0.2048, 0.2047, 0.0263], ["S", "4a", 0.3028, 0.4562, 0.0386], ["S", "4a", 0.3077, 0.4066, 0.2444], ["S", "4a", 0.3315, 0.2506, 0.4795], ["S", "4a", 0.3668, 0.1666, 0.3103], ["S", "4a", 0.4001, 0.3104, 0.844], ["S", "4a", 0.4066, 0.0993, 0.0324]], "relaxed_in": "r²SCAN", "starting_structure": "a measured one from the Crystallography Open Database", "slab": {"atoms": 102, "thickness_A": 28.4, "surface_cell": {"a": 9.61, "b": 9.61, "gamma": 97.4}}}, "ground_state": {"method": "r²SCAN", "program": "dft", "energy_above_hull_meV_per_atom": 0, "magnetic_order": "none"}, "notes_on_the_results": {"notes": ["As cut, the slab has an electric field inside, from a polar cut or from charge that passes between its sides, and it wasn't relaxed. Another termination of this face needn't have one. Such a field tilts a slab's levels, and makes its energy depend on its thickness. So its figures are unreliable, and none is given as a value.", "The remaining notes are on the crystal's structure and ground state.", "Its volume ends 5% larger than in the measured structure from which it began, which is beyond the usual error."], "on_the_method": {"known_error": "None applies, since it gives no value."}}, "run_times": {"this_property": ["The learned potential PET-OMat, first guess at the structure, which DFT may not use (34 atoms): 16 s on 4 vCPUs (AMD EPYC).", "The learned potential PET-OMat, screening and relaxations of candidate slabs, 4 runs (at most 128 atoms): from 81 s (1 face) to 8.2 min (13 faces) on 16 vCPUs, summing to 13 min.", "r²SCAN relaxation in a fixed cell, 6 runs (4 k-points, cell with vacuum): from 67 s (68 atoms, 8 steps) to 3.1 min (102 atoms, 11 steps) on 16 vCPUs (Intel Xeon), summing to 12 min.", "r²SCAN single point, 26 runs: from 18 s (34 atoms, 24 k-points) to 11 min (102 atoms, 36 k-points, cell with vacuum) on 16 vCPUs (Intel Xeon), summing to 74 min.", "r²SCAN single point with band energies, 3 runs (102 atoms, bands at 14 k-points, cell with vacuum): from 3.8 min to 4.7 min (both of those: 6 k-points) on 16 vCPUs (Intel Xeon), summing to 13 min.", "r²SCAN single point with band energies, 2 runs (34 atoms, 12 k-points, bands at 1 k-point): 49 s each on 4 vCPUs (Intel Xeon).", "HSE06 single point with band energies (34 atoms, 12 k-points, bands at 3 k-points): 68 s on 32 vCPUs (Intel Xeon).", "HSE06 single point, 3 runs (68 atoms, cell with vacuum): from 1.7 min (2 k-points) to 5.1 min (4 k-points) on 16 vCPUs (Intel Xeon), summing to 9.5 min.", "Together these used 33 vCPU-hours.", "These runs were for 8 cuts of its faces together."]}}